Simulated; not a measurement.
{"conductor": "Cu (fcc)", "grain_boundary": "asymmetric 52.2° boundary (3 -4 0)/(2 -11 10) (Σ75)", "guest": "F", "series": ["F at the asymmetric 52.2° boundary (3 -4 0)/(2 -11 10) (Σ75) of Cu (fcc)", "4.17 guests per nm² at the asymmetric 52.2° boundary (3 -4 0)/(2 -11 10) (Σ75) of Cu (fcc)"], "method_of_the_energies": "Plane-wave PAW DFT in our DFT code, at 0 K, without vibrations or spin–orbit coupling. The periodic cell has 263 atoms, and two boundaries about 16 Å apart, which an inversion makes alike. r²SCAN relaxed its atoms (to 0.015 eV/Å, on a coarser mesh, and without the program's test for saddles) and its third vector. The energies are single points on a mesh of 20 k-points in the whole zone, in a single layer along the normal, with a Gaussian smearing of 0.15 eV extrapolated to none, and with the search for lower electronic states on. Those in PBEsol and RPBE are on r²SCAN's structures, scaled evenly to each method's own bulk volume. The plane waves fade out smoothly around 570 eV in r²SCAN, 510 eV in PBEsol and 510 eV in RPBE. The segregation energy is the mean cost of moving a guest to the boundary from the perfect crystal, so a negative one favours the boundary. In the perfect crystal the guest has the lowest of 3 forms that r²SCAN relaxed, in holes that a learned potential proposed or in an atom's place. That cell is fixed, and has 144 sites and 78 k-points. Any of the host's atoms that are gained or lost count at the bulk's energy. The clean boundary has the same cutoffs and k-points.", "method_of_the_resistance": "Landauer transmission at zero bias between two semi-infinite perfect crystals, from plane-wave PAW DFT in our DFT code, in r²SCAN, PBEsol and LAK (the meta-GGA of Lebeda, Aschebrock and Kümmel), all on one structure. The junction's potential comes from a slab of 385 atoms, with about 15 Å or more of each crystal, k-points that span 38 Å or more, a Gaussian smearing of 0.1 eV and no search for lower electronic states. Each crystal's potential comes from a bulk run of its own. The plane waves fade out smoothly around 570 eV in r²SCAN, 510 eV in PBEsol and 570 eV in LAK. The conductance per area, G, is averaged over the electrons' energies at 300 K, with the atoms at rest, and is summed over 62 inequivalent k-points in r²SCAN, on a fixed mesh of 12×10. With G₁ and G₂ the perfect crystals' ballistic conductances, the specific resistance is 1/G − (1/G₁ + 1/G₂)/2, a formula that takes the arriving electrons' directions to be randomised. 1 fΩ m² is 10⁻¹⁵ Ω m². The junction is one boundary of the periodic cell, cut midway to the next on each side, and not relaxed again. The program's second, refined self-consistent run was left out.", "structure_found_by": "The clean boundary is the lowest that r²SCAN relaxed after a search on learned potentials. Each of its repeats was given 4 guests. 2 independent searches, and one more from their best, made 2,777 trials on the learned NEP89 and PET-MAD-XS, many with annealing, that varied the guests' places and the host's atoms. The learned PET-MAD ranked the best, and another learned potential annealed the lowest again. r²SCAN relaxed 10 candidates, and this is the lowest that ended soundly, as the relaxation's mesh ranked them. No larger repeat was tried, and the search kept the boundary to a layer about 10 Å thick. The host could rebuild, so the added resistance includes any change of the host's own form, and the segregation energy any gain that the clean boundary's search had missed.", "tests": "For three lone O and C atoms at such boundaries in Ru and Cu, finer meshes at the boundary changed the segregation energy by at most 0.025 eV (2.5%). A finer sum over k-points, with 15 Å of each crystal in place of 11, changed the added resistance by at most 3% of itself. Thicker grains weren't tested with a guest. Without one, grains about 1.7 times as thick changed the resistance by 7% in MoSi2, by 4% in Cu and by under 2% in seven other conductors. On 15 ordered grain boundaries in 11 conductors, 25 Å of each crystal in the slab changed the resistance by at most 0.5%. As a second code, SIESTA with TBtrans repeated 21 of our smaller general boundaries and faults in PBEsol, on the same structures and by the same formula. Of those, 9 had guests, and all were drawn at random. Our DFT code's whole resistance differed from SIESTA's by a median 0.9%, and by at most 19%.", "lab_check": "We found no usable measurement of what a known amount of an impurity adds to a boundary's resistance. On elemental metals' clean boundaries this method missed its lab check, as in earlier studies, since real polycrystals resisted up to several times as much. These energies haven't been compared with measurements.", "geometry": {"chosen": "At random, from the boundaries with unlike planes on the two sides that fit a small periodic cell, are turned by over 15° and lie over 10° from a symmetric one, leaving out those near Σ3 to Σ11. It stands for a general boundary, but isn't a draw from a real film's.", "lower grain": {"plane": "(3 -4 0)", "along_x": "[4 3 1]"}, "upper grain": {"plane": "(2 -11 10)", "along_x": "[5 0 -1]"}, "disorientation_deg": 52.2, "that_smallest_equivalent_rotation's_axis_from_the_boundary's_normal_deg": 90, "sigma": 75, "largest_strain_of_either_grain_in_the_plane_percent": 0.0, "r²SCAN_lattice_constants_A": [3.576, 3.576, 3.576]}, "doubts": ["Some of these results are doubtful; see the notes after them."], "guests_per_nm2": 4.17, "segregation_energy_eV": {"r²SCAN": -1.5, "PBEsol": -1.43, "RPBE": -1.26}, "resistance": {"r²SCAN": {"specific_resistance_fOhm_m2": 0.534, "conductance_per_fOhm_m2": 0.7194, "perfect_crystal's_ballistic_conductance_per_fOhm_m2": 1.17, "percent_of_channels_reflected": 38.4, "percent_that_must_reflect_for_want_of_a_channel_at_the_same_wavevector_of_this_cell": 3.0, "change_in_the_resistance_on_every_other_k_point_percent": -0.2}, "PBEsol": {"specific_resistance_fOhm_m2": 0.516, "conductance_per_fOhm_m2": 0.7293, "perfect_crystal's_ballistic_conductance_per_fOhm_m2": 1.17, "percent_of_channels_reflected": 37.6, "percent_that_must_reflect_for_want_of_a_channel_at_the_same_wavevector_of_this_cell": 3.0, "change_in_the_resistance_on_every_other_k_point_percent": -0.3}, "LAK": {"specific_resistance_fOhm_m2": 0.547, "conductance_per_fOhm_m2": 0.7122, "perfect_crystal's_ballistic_conductance_per_fOhm_m2": 1.17, "percent_of_channels_reflected": 38.9, "percent_that_must_reflect_for_want_of_a_channel_at_the_same_wavevector_of_this_cell": 3.0, "change_in_the_resistance_on_every_other_k_point_percent": -0.4}}, "its_range_across_methods_as_percent_of_their_mean": 5.8, "resistivity_that_one_such_boundary_across_a_line_every_10_nm_would_add_uOhm_cm": {"r²SCAN": 5.34, "PBEsol": 5.16, "LAK": 5.47}, "the_clean_boundary": {"r²SCAN_energy_J_m2": 0.93, "specific_resistance_fOhm_m2": {"r²SCAN": 0.196, "PBEsol": 0.195, "LAK": 0.202}}, "added_resistance": {"fOhm_m2": {"r²SCAN": 0.338, "PBEsol": 0.321, "LAK": 0.345}, "as_percent_of_the_clean": {"r²SCAN": 172.6, "PBEsol": 164.3, "LAK": 170.9}, "agreement": "Every method has the resistance rise.", "fOhm_m2_on_every_other_k_point": {"r²SCAN": 0.334, "PBEsol": 0.317, "LAK": 0.341}}, "the_boundary": {"about": "In r²SCAN, against the perfect crystal with as many atoms. An atom is disturbed if its dozen or so nearest neighbours lie, as a root mean square, over 0.25 Å from their places on either side. Those counts, the distances and the holes are of the host's atoms alone. A guest's neighbours reach to 1.25 times its shortest bond to another element, allowing for the atoms' sizes.", "guests": [{"height_over_the_boundary's_plane_A": 0.2, "neighbours_A": [["Cu", 2.01], ["Cu", 2.07], ["Cu", 2.07], ["Cu", 2.24]], "Voronoi_volume_A3": 11.0, "Bader_charge_e": -0.76}, {"height_over_the_boundary's_plane_A": 0.1, "neighbours_A": [["Cu", 2.03], ["Cu", 2.04], ["Cu", 2.1], ["Cu", 2.2]], "Voronoi_volume_A3": 11.4, "Bader_charge_e": -0.75}, {"height_over_the_boundary's_plane_A": 0.3, "neighbours_A": [["Cu", 2.04], ["Cu", 2.07], ["Cu", 2.13], ["Cu", 2.27]], "Voronoi_volume_A3": 11.6, "Bader_charge_e": -0.76}, {"height_over_the_boundary's_plane_A": 0.1, "neighbours_A": [["Cu", 2.08], ["Cu", 2.11], ["Cu", 2.21], ["Cu", 2.27]], "Voronoi_volume_A3": 11.8, "Bader_charge_e": -0.76}], "the_guest_in_the_bulk": {"sort": "in an atom's place", "neighbours_A": [["Cu", 2.24], ["Cu", 2.27], ["Cu", 2.28], ["Cu", 2.55], ["Cu", 2.57], ["Cu", 2.58], ["Cu", 2.6], ["Cu", 2.61], ["Cu", 2.62]], "Voronoi_volume_A3": 11.7, "Bader_charge_e": -0.76}, "host's_atoms_gained_by_each_repeat": 3, "with_the_guests": {"repeat's_area_A2": 95.9, "excess_volume_A3_per_A2": 0.65, "disturbed_atoms_per_nm2": 39.6, "thickness_of_their_layer_A": 5.8, "change_in_pairs_within_3.05_A_per_nm2": {"Cu–Cu": -32.3}, "shortest_distances_A": {"Cu–Cu": {"here": 2.32, "in_the_bulk": 2.53}}, "roomiest_hole's_distance_to_its_atoms_A": {"here": 2.35, "in_the_bulk": 1.79}}, "clean": {"repeat's_area_A2": 95.9, "excess_volume_A3_per_A2": 0.21, "disturbed_atoms_per_nm2": 38.6, "thickness_of_their_layer_A": 5.9, "change_in_pairs_within_3.05_A_per_nm2": {"Cu–Cu": -10.4}, "shortest_distances_A": {"Cu–Cu": {"here": 2.29, "in_the_bulk": 2.53}}, "roomiest_hole's_distance_to_its_atoms_A": {"here": 2.0, "in_the_bulk": 1.79}}}, "structure": {"repeat_in_the_plane_A": [[9.1162, 0.0, 0.0], [2.1037, 10.5187, 0.0]], "lower_crystal": {"fills_the_heights_below_A": -0.179, "vectors_A": [[0.7012, 3.5062, 0.0], [-8.415, 3.5062, 0.0], [-2.4544, 0.4909, 0.3576]], "atoms_A": [["Cu", 10.519, 7.012, 0.0]]}, "atoms_between_A": [["Cu", 1.403, 7.019, -0.008], ["Cu", 0.0, 0.0, 0.0], ["Cu", 0.701, 3.499, 0.008], ["Cu", 7.359, 3.995, 0.343], ["Cu", 6.658, 0.491, 0.347], ["Cu", 8.068, 7.507, 0.358], ["Cu", 4.198, 0.976, 0.707], ["Cu", 4.906, 4.493, 0.709], ["Cu", 5.612, 7.995, 0.718], ["Cu", 3.15, 8.486, 1.067], ["Cu", 1.747, 1.464, 1.079], ["Cu", 2.455, 4.986, 1.093], ["Cu", 9.114, 5.474, 1.401], ["Cu", 9.812, 8.979, 1.433], ["Cu", 8.409, 1.957, 1.439], ["Cu", 5.94, 2.453, 1.779], ["Cu", 6.666, 5.974, 1.789], ["Cu", 7.357, 9.458, 1.796], ["Cu", 3.495, 2.951, 2.134], ["Cu", 4.892, 9.938, 2.157], ["Cu", 4.206, 6.471, 2.158], ["Cu", 1.745, 6.956, 2.494], ["Cu", 1.055, 3.431, 2.511], ["Cu", 2.441, 10.437, 2.516], ["Cu", 7.695, 3.923, 2.818], ["Cu", 6.992, 0.415, 2.836], ["Cu", 8.416, 7.446, 2.881], ["Cu", 4.523, 0.881, 3.192], ["Cu", 5.252, 4.455, 3.192], ["Cu", 5.961, 7.926, 3.231], ["Cu", 2.088, 1.373, 3.575], ["Cu", 3.48, 8.417, 3.593], ["Cu", 2.813, 4.945, 3.614], ["Cu", 9.445, 5.397, 3.861], ["Cu", 8.762, 1.884, 3.94], ["Cu", 10.144, 8.915, 3.962], ["Cu", 6.259, 2.368, 4.252], ["Cu", 7.032, 5.919, 4.305], ["Cu", 7.7, 9.39, 4.326], ["Cu", 3.829, 2.894, 4.572], ["Cu", 5.201, 9.819, 4.692], ["Cu", 4.572, 6.447, 4.701], ["Cu", 2.048, 6.888, 4.98], ["Cu", 1.443, 3.357, 5.028], ["Cu", 2.762, 10.364, 5.066], ["Cu", 7.983, 3.826, 5.279], ["Cu", 7.312, 0.368, 5.317], ["Cu", 8.752, 7.395, 5.483], ["Cu", 5.583, 4.394, 5.641], ["Cu", 4.811, 0.812, 5.662], ["Cu", 6.338, 7.855, 5.761], ["Cu", 2.441, 1.287, 6.048], ["Cu", 3.71, 8.269, 6.185], ["Cu", 3.233, 5.026, 6.192], ["Cu", 9.668, 5.222, 6.241], ["Cu", 9.097, 1.884, 6.379], ["Cu", 10.397, 8.889, 6.51], ["Cu", 6.496, 2.344, 6.707], ["Cu", 7.311, 5.762, 6.841], ["Cu", 7.942, 9.432, 6.891], ["Cu", 4.105, 2.813, 6.934], ["Cu", 5.508, 9.651, 7.21], ["Cu", 1.883, 6.707, 7.43], ["Cu", 3.305, 10.273, 7.615], ["Cu", 1.883, 3.628, 7.621], ["Cu", 5.153, 6.842, 7.632], ["F", 8.018, 2.57, 8.051], ["Cu", 5.539, 4.441, 8.055], ["Cu", 8.74, 7.46, 8.095], ["F", 6.067, 0.821, 8.106], ["F", 10.484, 10.409, 8.149], ["F", 1.228, 1.714, 8.271], ["Cu", 9.126, 5.057, 8.552], ["Cu", 3.292, 8.082, 8.709], ["Cu", 3.424, 5.474, 8.849], ["Cu", 4.207, 0.641, 9.012], ["Cu", 6.678, 8.551, 9.048], ["Cu", 3.817, 3.092, 9.242], ["Cu", 6.971, 6.074, 9.306], ["Cu", 10.129, 9.009, 9.628], ["Cu", 7.317, 3.641, 9.632], ["Cu", 7.633, 1.105, 9.643], ["Cu", 1.412, 6.616, 9.844], ["Cu", 4.6, 9.664, 9.995], ["Cu", 1.703, 4.123, 10.089], ["Cu", 2.078, 1.607, 10.127], ["Cu", 4.906, 7.099, 10.235], ["Cu", 5.234, 4.64, 10.511], ["Cu", 8.017, 10.096, 10.622], ["Cu", 5.58, 2.135, 10.64], ["Cu", 8.381, 7.62, 10.682], ["Cu", 8.735, 5.147, 10.981], ["Cu", 9.081, 2.626, 11.098], ["Cu", 0.33, 0.114, 11.101], ["Cu", 2.831, 8.175, 11.178], ["Cu", 3.146, 5.664, 11.41], ["Cu", 3.835, 0.646, 11.556], ["Cu", 3.468, 3.152, 11.623], ["Cu", 6.282, 8.651, 11.631], ["Cu", 6.639, 6.178, 11.858], ["Cu", 6.982, 3.668, 12.062], ["Cu", 7.34, 1.144, 12.083], ["Cu", 9.801, 9.165, 12.128], ["Cu", 10.153, 6.687, 12.33], ["Cu", 1.362, 4.182, 12.534], ["Cu", 1.715, 1.668, 12.588], ["Cu", 4.2, 9.692, 12.597], ["Cu", 4.546, 7.195, 12.776], ["Cu", 4.88, 4.698, 12.994], ["Cu", 5.231, 2.185, 13.108], ["Cu", 7.677, 10.199, 13.113], ["Cu", 8.043, 7.707, 13.228], ["Cu", 8.38, 5.217, 13.459], ["Cu", 8.729, 2.704, 13.591], ["Cu", 9.096, 0.195, 13.615], ["Cu", 2.443, 8.221, 13.703], ["Cu", 2.78, 5.725, 13.909], ["Cu", 3.118, 3.221, 14.077], ["Cu", 3.476, 0.716, 14.088], ["Cu", 5.939, 8.735, 14.172], ["Cu", 6.283, 6.235, 14.366], ["Cu", 6.629, 3.736, 14.544], ["Cu", 6.988, 1.224, 14.591], ["Cu", 9.447, 9.245, 14.644], ["Cu", 9.792, 6.751, 14.83], ["Cu", 1.014, 4.252, 15.015], ["Cu", 1.373, 1.746, 15.094], ["Cu", 3.842, 9.761, 15.126], ["Cu", 4.185, 7.261, 15.285], ["Cu", 4.524, 4.763, 15.488], ["Cu", 4.878, 2.26, 15.585], ["Cu", 7.342, 10.278, 15.615], ["Cu", 7.69, 7.776, 15.739]], "upper_crystal": {"fills_the_heights_above_A": 15.847, "vectors_A": [[9.1162, 0.0, 0.0], [2.1037, 10.5187, 0.0], [0.3506, -2.5011, 0.1192]], "atoms_A": [["Cu", 7.686, 7.777, 15.788]]}}, "notes_on_the_results": {"doubts": ["The host has changed its form, which the added resistance includes. With the guests taken out again, r²SCAN relaxes it to 0.39 eV a repeat above the clean form, where it has 0.186 fΩ m² against the clean form's 0.196."]}, "run_times": ["search for the boundary's low forms, on the learned potentials NEP89, PET-MAD-XS and PET-MAD, 3 runs: 4,199 to 4,291 s each on 32 vCPUs (AMD EPYC).", "anneals by molecular dynamics, and relaxations with a learned potential, and not DFT (255 atoms): 675 s on one shared H100.", "r²SCAN relaxation of a form of the boundary, in our DFT code, 10 runs (255 to 263 atoms): 14 to 25 s each on one H200.", "r²SCAN single points of the grains' perfect crystals, in our DFT code, 2 runs (1 atoms): 9 to 13 s each on one H200.", "r²SCAN relaxation of the clean boundary, in our DFT code (249 atoms): 10 s on one H200.", "relaxations of the guest in the perfect crystal's holes, on the learned potential PET-MAD (145 atoms): 173 s on 32 vCPUs (AMD EPYC).", "r²SCAN relaxation of the guest in the perfect crystal, in our DFT code, 3 runs (144 to 145 atoms): 14 to 16 s each on one H200.", "r²SCAN single point of the perfect supercell, in our DFT code, 2 runs (144 atoms): 8 to 85 s each on one H200.", "r²SCAN single point of the guest in the perfect crystal, in our DFT code (144 atoms): 121 s on one H200.", "PBEsol relaxation of the bulk, in our DFT code (1 atoms): 6 s on 16 vCPUs (AMD EPYC).", "PBEsol single point of the guest in the perfect crystal, in our DFT code (144 atoms): 52 s on one H200.", "PBEsol single point of the perfect supercell, in our DFT code (144 atoms): 35 s on one H200.", "RPBE relaxation of the bulk, in our DFT code (1 atoms): 6 s on 16 vCPUs (AMD EPYC).", "RPBE single point of the guest in the perfect crystal, in our DFT code (144 atoms): 65 s on one H200.", "RPBE single point of the perfect supercell, in our DFT code (144 atoms): 41 s on one H200.", "r²SCAN single point of the bicrystal with its guests, in our DFT code (263 atoms): 117 s on one H200.", "PBEsol single point of the bicrystal with its guests, in our DFT code (263 atoms): 43 s on one H200.", "PBEsol single points of the grains' perfect crystals, in our DFT code (1 atoms): 14 s on one H200.", "RPBE single point of the bicrystal with its guests, in our DFT code (263 atoms): 63 s on one H200.", "RPBE single points of the grains' perfect crystals, in our DFT code (1 atoms): 12 s on one H200.", "r²SCAN single point of the bicrystal, in our DFT code (249 atoms): 96 s on one H200.", "PBEsol single point of the bicrystal, in our DFT code (249 atoms): 43 s on one H200.", "RPBE single point of the bicrystal, in our DFT code (249 atoms): 45 s on one H200.", "r²SCAN transmission in our DFT code, 3 runs (378 to 385 atoms): 254 to 269 s each on one H200.", "PBEsol transmission in our DFT code, 2 runs (378 to 385 atoms): 212 to 226 s each on one H200.", "LAK transmission in our DFT code, 2 runs (378 to 385 atoms): 257 to 264 s each on one H200.", "r²SCAN relaxation of the boundary with its guests taken out again, in our DFT code (255 atoms): 20 s on one H200."]}